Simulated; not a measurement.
{"formula": "BiMn4Se8", "space_group": "R-3m", "property": "Bader charges", "method": {"name": "r²SCAN+rVV10, with Bader's analysis of the density", "program": "our DFT code", "known_error": "In our tests on over 100 crystals, our DFT code's and VASP's mean charges of an element differed by 0.01 e in the median, and by about 0.3 e at most, in perchlorates, where our DFT code's match a calculation with all the electrons."}, "notes": ["Sites are numbered by element in the order of the structure's list, and are given only where an element's atoms differ by 0.05 e or more.", "A Bader charge is not an oxidation state: in a salt it's usually smaller, and in an alloy it also counts how the atoms share the space.", "Our own script averages the atoms' charges, and gives any maximum of the density on a bond between two like atoms of a non-metal or metalloid to those atoms.", "Electrons between the atoms, as in an electride, count as an atom's unless the density has a maximum there.", "The values leave out spin–orbit coupling.", "The remaining notes are on the crystal's structure and ground state.", "Without a U, r²SCAN+rVV10 can turn an insulating sulfide or selenide with moments into a metal, as r²SCAN did GaV₄S₈ in our tests, though most such metals had no gap in HSE06 either.", "r²SCAN+rVV10 can give a metal moments that are too large, or that the real one lacks, and can choose the wrong order."], "caution": "The crystal's structure or ground state is in some doubt; see the notes after the results.", "structure": {"cell": {"a": 7.352, "c": 20.124}, "sites": [["Bi", "3a", 0, 0, 0], ["Mn", "3b", 0, 0, 0.5], ["Mn", "9d", 0.5, 0, 0.5], ["Se", "6c", 0, 0, 0.2346], ["Se", "18h", 0.1682, 0.8318, 0.0952]], "relaxed_in": "r²SCAN+rVV10", "starting_structure": "a calculated one from the Alexandria database"}, "values": {"mean_charges_e": {"Bi": 1.18, "Mn": 1.18, "Se": -0.74}, "charges_of_unlike_sites_e": {"Se1": -0.66, "Se2": -0.77}, "mean_basin_volumes_Å3": {"Bi": 23.8, "Mn": 10.8, "Se": 30.8}}, "ground_state": {"method": "r²SCAN+rVV10", "program": "our DFT code", "energy_above_hull_meV_per_atom": 66, "magnetic_order": "ferromagnetic"}, "notes_on_the_results": {"notes": ["The remaining notes are on the crystal's structure and ground state.", "The Mn ions lie on a symmetry axis and, by a rough count from the net moment, may have their d level partly filled, and no run started from a Jahn–Teller distortion that alternates from ion to ion. So r²SCAN+rVV10 could have missed a gap that needs such a distortion, or an order of the orbitals or charges."]}, "run_times": {"this_property": ["Our DFT code, r²SCAN+rVV10 single point with Bader charges (13 atoms, 400 k-points, spin-polarised): 51 s on 16 vCPUs (AMD EPYC)."]}}